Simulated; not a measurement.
{"formula": "AgCuCdSiTe4", "space_group": "I-4", "property": "band gap", "method": {"name": "HSE06, without phonons or spin–orbit coupling, but for the values that name the coupling", "program": "dft", "known_error": "In our tests on 80 compounds of Cu or Ag, HSE06 missed the measured gap by 0.35 eV on average, and was usually too narrow."}, "notes": ["The change that spin–orbit coupling makes to the gap is from HSE06 made self-consistent with it."], "values": {"band_gap_eV": 1.17, "gap_type": "direct", "valence_top_at": "Γ", "conduction_bottom_at": "Γ", "least_direct_gap_eV": 1.17, "band_gap_with_spin_orbit_eV": 0.94, "least_direct_gap_with_spin_orbit_eV": 0.94}, "structure": {"cell": {"a": 6.231, "c": 12.028}, "sites": [["Ag", "2a", 0, 0, 0], ["Cu", "2b", 0, 0, 0.5], ["Cd", "2c", 0, 0.5, 0.25], ["Si", "2d", 0, 0.5, 0.75], ["Te", "8g", 0.2151, 0.2581, 0.6214]], "relaxed_in": "r²SCAN+rVV10", "starting_structure": "a calculated one from the Open Quantum Materials Database"}, "ground_state": {"method": "r²SCAN+rVV10", "program": "dft", "energy_above_hull_meV_per_atom": 9, "band_gap_eV": 0.65, "band_gap_with_spin_orbit_eV": 0.47, "magnetic_order": "none"}, "run_times": {"this_property": ["HSE06 single point with band energies (8 atoms, 75 k-points, bands at 1 k-point): 91 s on 16 vCPUs (AMD EPYC).", "HSE06 single point (8 atoms, 16 k-points): 22 s on 16 vCPUs (Intel Xeon).", "HSE06+SOC single point (8 atoms, 16 k-points): 70 s on 16 vCPUs (AMD EPYC).", "Together these used 49 vCPU-minutes."]}}